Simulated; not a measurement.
{"formula": "Zr2Tc", "space_group": "Cmcm", "property": "plasma frequency and Fermi velocity", "method": {"name": "r²SCAN", "program": "The DFT code and BoltzTraP2 26.3.1", "known_error": "In our tests on 28 metals, its plasma frequencies missed the measured ones by 13% in the median and were mostly too high, most of all in the magnets Fe and FeSn, at 1.7 and 2.6 times the measured."}, "notes": ["BoltzTraP2 interpolated the bands from 770 irreducible k-points. The sums over the Fermi surface are at 300 K, without spin–orbit coupling. The plasma frequency is Drude's, unscreened. All electrons are taken to have one mean free path λ, which isn't calculated. Correlations that make electrons heavier are left out."], "structure": {"cell": {"a": 3.344, "b": 14.447, "c": 4.871}, "sites": [["Zr", "4c", 0, 0.0749, 0.25], ["Zr", "4c", 0, 0.7744, 0.25], ["Tc", "4c", 0, 0.4214, 0.25]], "relaxed_in": "r²SCAN", "starting_structure": "a calculated one from the Open Quantum Materials Database"}, "values": {"plasma_frequency_eV": 4.72, "rms_fermi_velocity_1e5_m_per_s": 5.03, "resistivity_times_mean_free_path_1e-16_ohm_m2": 11.9, "lowest_plasma_frequency_eV": 3.51, "highest_plasma_frequency_eV": 5.22, "resistivity_times_mean_free_path_along_best_axis_1e-16_ohm_m2": 9.6, "resistivity_times_mean_free_path_along_worst_axis_1e-16_ohm_m2": 21.2}, "ground_state": {"method": "r²SCAN", "program": "dft", "energy_above_hull_meV_per_atom": 0, "magnetic_order": "none"}, "notes_on_the_results": {"notes": ["The plasma frequency is 5.22 eV along c, 5.22 along a and 3.51 along b, with a root mean square of 4.72. On their own k-mesh, these sums have 0.66 states per eV and atom at the Fermi level.", "The resistivity times λ is 9.60 × 10⁻¹⁶ Ω m² along a, 9.91 along c and 21.2 along b, with a harmonic mean of 11.9."]}, "run_times": {"this_property": ["r²SCAN single point with band energies (6 atoms, 360 k-points, bands at 136 k-points): 30 s on 4 vCPUs (Intel Xeon).", "r²SCAN single point with band energies, 4 runs (6 atoms, 360 k-points): from 8 s (bands at 320 k-points) to 20 s (bands at 770 k-points) on 16 vCPUs (Intel Xeon), summing to 45 s.", "BoltzTraP2, band interpolation and Boltzmann transport, 3 runs (6 atoms, 7 bands): from 7 s (136 irreducible k-points) to 7 s (770 irreducible k-points) on 4 vCPUs (Intel Xeon), summing to 21 s.", "Together these used 15 vCPU-minutes."]}}